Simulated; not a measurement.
{"formula": "Ba2TeO5", "space_group": "C2", "property": "refractive index and optical absorption", "method": {"name": "r²SCAN by independent particles, moved to HSE06's gap, without excitons, local fields, phonons or spin–orbit coupling", "program": "dft", "known_error": "In our tests on 54 crystals with direct gaps over 1.2 eV, it missed the refractive index measured below the gap by 3% on average, while Abbe numbers were about a quarter too high, and absorption near the edge was often only half the measured."}, "notes": ["If p, d or f levels of Te form a band edge, spin–orbit coupling mixes them, which can brighten a weak or forbidden transition, though not one that parity forbids, and can shrink the spread between polarisations.", "Coordinates of k are in the reciprocal axes of the conventional cell.", "The remaining notes are on the crystal's structure and ground state.", "The gap in r²SCAN is typically 20 to 30% too narrow, by our tests."], "caution": "The crystal's structure or ground state is in some doubt; see the notes after the results.", "values": {"refractive_index_at_long_wavelengths": 1.74, "electronic_permittivity": 3.02, "refractive_index_at_589_nm": 1.76, "refractive_index_at_589_nm_by_polarisation": {"along b": 1.72, "at 11° from a": 1.77, "at 22° from c": 1.79}, "birefringence_at_long_wavelengths": 0.064, "birefringence_at_589_nm": 0.07, "abbe_number": 39, "onset_of_direct_absorption_at_1_per_μm_eV": 4.85, "onset_above_band_gap_eV": 0.73, "onset_of_direct_absorption_at_10_per_μm_eV": 5.52, "direct_absorption_at_589_nm_per_μm": 0, "efficiency_of_an_ideal_solar_cell_0.5_μm_thick_by_direct_absorption_percent": 0.0}, "structure": {"cell": {"a": 11.067, "b": 5.206, "c": 6.698, "beta": 122.28}, "sites": [["Ba", "4c", 0.2209, 0, 0.7391], ["Te", "2a", 0, 0.9785, 0], ["O", "2a", 0, 0.6226, 0], ["O", "4c", 0.0337, 0.1015, 0.2889], ["O", "4c", 0.202, 0.0001, 0.1255]], "relaxed_in": "r²SCAN", "starting_structure": "a calculated one from the Alexandria database"}, "ground_state": {"method": "r²SCAN", "program": "dft", "energy_above_hull_meV_per_atom": 101, "magnetic_order": "none"}, "notes_on_the_results": {"notes": ["Every transition is moved up by 1.15 eV, which makes the least direct gap 4.61 eV, as in HSE06. The band gap in HSE06 is 4.11 eV, and without phonons nothing is absorbed between the two.", "The transition across r²SCAN's least direct gap, at a point near k = (0.09, 0, −0.08), is weak: its Kane energy 2|p|²/m is 0.10 eV, as a mean over polarisations. The first transition at that point whose mean Kane energy is 1 eV or more lies 0.85 eV higher.", "Some polarisation reaches 1 per μm at 4.64 eV, and at 5.06 eV all of them do, a spread of 0.42 eV. The first polarisation lies at 60° from a and the last along b, 90° apart.", "Up to 12 eV, the mean ε₂, smoothed by 0.1 eV, has peaks of 1.7 at 6.1 eV and 5.5 at 9.5 eV.", "The onsets share the error of HSE06's gap. In our tests on crystals other than halides to which it gave 4 to 6 eV, HSE06 missed 14 measured band gaps by 0.4 eV on average, nearly always too narrow, and 28 edges of absorption by as much, either way.", "The remaining notes are on the crystal's structure and ground state.", "Another structure of this formula, one from OQMD in space group C2/c, lies 63 meV per atom below the crystal."]}, "run_times": {"this_property": ["HSE06 single point with band energies (8 atoms, 60 k-points, bands at 6 k-points): 17 s on 16 vCPUs (AMD EPYC).", "r²SCAN single point with independent-particle optics (8 atoms, 120 k-points, 60-point k-mesh for the optics, 75 bands, k·p interpolation between the k-points): 49 s on 4 vCPUs (AMD EPYC).", "r²SCAN single point with independent-particle optics (8 atoms, 120 k-points, 1 k-point for the optics, 26 empty bands): 22 s on 4 vCPUs (AMD EPYC).", "Together these used 9.3 vCPU-minutes."]}}